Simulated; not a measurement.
{"film": "amorphous In–Ga–Zn oxide (In:Ga:Zn = 3:2:1)", "defect": "an oxygen vacancy", "method": "Plane-wave PAW DFT in VASP 6.6.1, with the potentials In_d, Ga_d_GW, Zn, O and H, at 450 eV, in a periodic amorphous cell of about 72 metal atoms, made self-consistent at the one k-point (¼, ¼, ¼). Each run begins with a rough one in PBEsol, which in a charged cell gives a BRMIX warning, as it starts from neutral atoms. Every run is a single point at a structure that r²SCAN relaxed in our DFT code, in a cell that a learned potential had quenched. A defect's structure is a minimum from a search about one site. It needn't be the lowest there, nor its charge the stable one. The cell has one defect for about 100 O, and a uniform background cancels any charge. Its O are matched to the perfect film's by the least movement, which also names any vacant site, and a distance from the defect is from the nearest of that site and its H. r²SCAN and LAK are meta-GGAs, and HSE06 is a screened hybrid. A hyperfine coupling, as ESR or ENDOR sees it, is between the cell's one unpaired electron and a nucleus, with the atoms at rest, scalar relativity and no spin–orbit coupling. It has an isotropic (Fermi contact) part and a dipolar one, and its principal values include both. The core's polarisation is included for O, and left out for the metals. The nuclear g-factors are 5.586 for ¹H, −0.758 for ¹⁷O, 1.231 for ¹¹⁵In, 1.344 for ⁶⁹Ga and 0.350 for ⁶⁷Zn, from PySCF's table. An atom's spin is that within its own sphere, so the atoms' spins add up to less than one, and H's small sphere holds only about 37% of a neutral H atom's. The spread is the share of the atoms over which the spin lies, by the participation ratio of their spins' sizes. The pattern's standard deviation is that in field of all the ESR lines together, resolved splittings included, from the couplings of all the cell's In, Ga and H, taken as those isotopes, over all directions, at a g of 2 and in a much greater field. It isn't one line's width, and where one nucleus gives most of it, ESR may see separate lines. In, Ga and Zn count as bonded to O within 2.65, 2.35 and 2.5 Å, and to H within 2.45, 2.2 and 2.25, and H to O within 1.3.", "film's_making": "The film is modelled by 8 cubic, periodic and stoichiometric cells of 174 atoms, with no surface and no hydrogen of their own. A learned potential cooled each from a melt, at 10 K/ps from 1,900 to 700 K, at no pressure. r²SCAN relaxed the cells to zero pressure, though a cube keeps a shear stress of about 1 GPa, and aged them: it put a vacancy (neutral, and +2) or a proton at each O, or a hydride beside each metal atom, relaxed, undid that and relaxed again, and kept any form that was over 0.04 eV lower with no O–O or metal–metal bond. A wider search can still find lower ones. A sputtered or ALD film isn't made so, and its structure may differ.", "known_errors": "Such a form is almost never the stable one, and many sites have none. Of about 2,100, 99% lay over the mean of the two neighbouring charges in HSE06, and a neutral H atom by 1.7 to 3.2 eV. In eight small radicals in r²SCAN, each element's largest principal values were on average within 3% of those of PySCF with all electrons. In another, whose spin lies in a p orbital of O, r²SCAN's isotropic part there was 50% too large, and HSE06's 4%. At a Zn with spin in its d shell, the core's term that is left out can exceed the isotropic coupling. In six defects' cells in r²SCAN, four k-points moved the largest isotropic coupling by at most 3%, though in three the gap closed, so a larger cell, which wasn't tried, might not hold the electron so. LAK's and HSE06's values are at r²SCAN's structure, and would differ at their own. No second code has repeated a film.", "lab_check": "Against the largest principal values at ten nuclei, of interstitial Zn in ZnSe, H in CaF₂, muonium in MgO and the radicals ZnH, GaO and InO, HSE06's median miss was 5%, with eight within 30%, which passes our bars of 15% and three quarters. r²SCAN's was 5%, and LAK's 6%. But the only Ga and In among them, in GaO and InO, were 46 and 68% too small in HSE06, 30 and 44% in r²SCAN, and 10 and 12% in LAK. We found no measured coupling of a vacancy, or in a film.", "series": "Hyperfine couplings: oxygen vacancies in amorphous In–Ga–Zn oxide (In:Ga:Zn = 3:2:1)", "cell": {"name": "cell 6, site 85", "atoms_with_no_defect": "In36 Ga24 Zn12 O102", "side_Å": 13.09, "film's_density_g/cm³": 6.15}, "charge": "+1", "metals_about_the_vacant_site_in_the_perfect_film": "In3", "atoms_within_4_Å_of_the_defect_or_described_below,_by_their_numbers_in_this_cell,_xyz_in_Å": "the vacant site: 0.00 0.00 0.00; In 3: -0.91 0.87 1.62; In 18: 0.99 -1.96 -0.47; In 2: -0.54 1.49 -1.73; O 130: -1.29 2.34 0.14; O 160: -0.17 -1.82 -2.13; O 142: 2.69 -0.82 -0.32; O 154: -2.32 0.32 -1.64; Ga 48: -1.96 -1.49 -1.71; O 121: -2.23 -2.20 -0.06; O 80: 0.48 -2.82 1.37; O 103: 1.33 2.42 -1.70; O 115: 0.31 2.50 2.30; Ga 40: 3.21 -0.09 1.25; O 118: -2.99 0.37 1.75; O 101: 2.82 1.79 1.05; Zn 63: 0.88 -1.65 2.97; O 137: -0.52 -0.25 3.46; Ga 37: 2.87 2.26 -0.77; Ga 53: -3.32 -1.38 1.21; O 77: 2.57 -0.69 2.84; O 139: -0.59 0.85 -3.81; In 0: -2.16 -1.39 4.41", "about_this_form": ["In r²SCAN this form's highest filled level lies over the conduction edge or within 0.6 eV of it, so in a larger cell the band may take its electrons."], "electrons": "one more than O²⁻, OH⁻, H⁻ and H₂ need", "energy_over_the_mean_of_the_two_neighbouring_charges'_forms_in_HSE06_in_dft,_which_is_positive_if_this_form_is_never_the_stable_one_eV": 1.0, "spin's_spread": {"r²SCAN": 0.061, "LAK": 0.056, "HSE06": 0.048}, "atom_with_the_most_spin_in_its_sphere": {"r²SCAN": "In 3", "LAK": "In 3", "HSE06": "In 3"}, "nuclei,_which_are_any_H_and_the_atoms_with_the_most_spin_or_contact_density": [{"nucleus": "¹¹⁵In of atom 3", "neighbours": "O at 2.12, 2.14, 2.15 and 2.19 Å; nearest metal Zn at 3.10 Å", "from_the_defect_Å": 2.06, "in_the_perfect_film": "O at 2.08, 2.11, 2.14, 2.15 and 2.18 Å; nearest metal Zn at 3.09 Å", "moved_from_there_Å": 0.04, "spin_in_s,_p_and_d": {"r²SCAN": "0.081 0.059 0.009", "LAK": "0.085 0.066 0.007", "HSE06": "0.094 0.060 0.010"}, "isotropic_coupling_MHz": {"r²SCAN": 2486, "LAK": 2453, "HSE06": 2658}, "principal_values_MHz": {"r²SCAN": [2420, 2423, 2615], "LAK": [2380, 2383, 2597], "HSE06": [2587, 2589, 2797]}}, {"nucleus": "¹⁷O of atom 130", "neighbours_(and_how_many_O_each_metal_has)": "Zn at 2.06 Å (5 O), In at 2.12 Å (4 O), In at 2.19 Å (5 O), In at 2.26 Å (6 O)", "from_the_defect_Å": 2.67, "in_the_perfect_film": "Zn at 2.01 Å (5 O), In at 2.11 Å (5 O), In at 2.17 Å (6 O), In at 2.26 Å (6 O)", "moved_from_there_Å": 0.19, "spin_in_s,_p_and_d": {"r²SCAN": "0.006 0.057 0.000", "LAK": "0.006 0.062 0.000", "HSE06": "0.006 0.058 0.000"}, "isotropic_coupling_MHz": {"r²SCAN": -50.6, "LAK": -52.7, "HSE06": -54.2}, "principal_values_MHz": {"r²SCAN": [-39.3, -39.5, -73.1], "LAK": [-41.2, -41.7, -75.2], "HSE06": [-42.2, -42.7, -77.9]}}, {"nucleus": "¹⁷O of atom 137", "neighbours_(and_how_many_O_each_metal_has)": "Zn at 2.03 Å (4 O), In at 2.19 Å (4 O), In at 2.21 Å (5 O), In at 2.23 Å (5 O)", "from_the_defect_Å": 3.51, "in_the_perfect_film": "Zn at 2.04 Å (4 O), In at 2.18 Å (5 O), In at 2.21 Å (5 O), In at 2.23 Å (5 O)", "moved_from_there_Å": 0.03, "spin_in_s,_p_and_d": {"r²SCAN": "0.006 0.035 0.000", "LAK": "0.006 0.039 0.000", "HSE06": "0.007 0.035 0.000"}, "isotropic_coupling_MHz": {"r²SCAN": -58.0, "LAK": -56.5, "HSE06": -61.2}, "principal_values_MHz": {"r²SCAN": [-51.1, -51.3, -71.6], "LAK": [-49.5, -49.7, -70.3], "HSE06": [-54.0, -54.1, -75.6]}}, {"nucleus": "¹¹⁵In of atom 18", "neighbours": "O at 2.03, 2.05, 2.10 and 2.10 Å; nearest metal Zn at 3.08 Å", "from_the_defect_Å": 2.24, "in_the_perfect_film": "O at 2.05, 2.06, 2.10, 2.14 and 2.18 Å; nearest metal Zn at 3.12 Å", "moved_from_there_Å": 0.16, "spin_in_s,_p_and_d": {"r²SCAN": "0.010 0.007 0.005", "LAK": "0.008 0.006 0.006", "HSE06": "0.011 0.008 0.005"}, "isotropic_coupling_MHz": {"r²SCAN": 303, "LAK": 231, "HSE06": 292}, "principal_values_MHz": {"r²SCAN": [288, 290, 331], "LAK": [215, 217, 261], "HSE06": [276, 278, 323]}}, {"nucleus": "¹¹⁵In of atom 2", "neighbours": "O at 2.09, 2.13, 2.15, 2.18 and 2.19 Å; nearest metal In at 3.24 Å", "from_the_defect_Å": 2.34, "in_the_perfect_film": "O at 2.14, 2.15, 2.17, 2.20, 2.26 and 2.28 Å; nearest metal Ga at 3.23 Å", "moved_from_there_Å": 0.2, "spin_in_s,_p_and_d": {"r²SCAN": "0.006 0.005 0.003", "LAK": "0.005 0.004 0.004", "HSE06": "0.006 0.005 0.003"}, "isotropic_coupling_MHz": {"r²SCAN": 175, "LAK": 122, "HSE06": 180}, "principal_values_MHz": {"r²SCAN": [166, 168, 192], "LAK": [111, 114, 141], "HSE06": [169, 172, 199]}}, {"nucleus": "¹¹⁵In of atom 0", "neighbours": "O at 2.10, 2.11, 2.16, 2.17 and 2.21 Å; nearest metal Zn at 3.37 Å", "from_the_defect_Å": 5.11, "in_the_perfect_film": "O at 2.11, 2.11, 2.17, 2.17 and 2.21 Å; nearest metal Zn at 3.37 Å", "moved_from_there_Å": 0.02, "spin_in_s,_p_and_d": {"r²SCAN": "0.004 0.001 0.000", "LAK": "0.003 0.001 0.000", "HSE06": "0.004 0.002 0.000"}, "isotropic_coupling_MHz": {"r²SCAN": 119, "LAK": 88, "HSE06": 105}, "principal_values_MHz": {"r²SCAN": [117, 117, 123], "LAK": [86, 86, 92], "HSE06": [103, 103, 109]}}], "ESR_pattern's_standard_deviation_mT": {"whole": {"r²SCAN": 258.7, "LAK": 253.9, "HSE06": 275.8}, "without_the_nucleus_that_adds_most": {"r²SCAN": 42.1, "LAK": 31.4, "HSE06": 40.0}}, "run_times": ["r²SCAN single point with spin, and hyperfine couplings, in VASP (173 atoms): 1,442 s on 16 vCPUs (AMD EPYC).", "LAK single point with spin, and hyperfine couplings, in VASP (173 atoms): 1,726 s on 16 vCPUs (Intel Xeon).", "HSE06 single point with spin, and hyperfine couplings, in VASP (173 atoms): 4,432 s on 32 vCPUs (AMD EPYC)."]}